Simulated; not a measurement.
{"formula": "MnZn15", "space_group": "P-6m2", "property": "magnetic moments under pressure", "method": {"name": "r²SCAN, from cells of slightly less and more volume with the shape and atoms relaxed, at 0 K", "program": "dft", "known_error": "In our tests of r²SCAN on three strongly magnetic metals, the net moment's fall with pressure was within 12% of the measured one in two of them, but three times too small in YFe₂, and in 29 crystals whose d ln m/d ln V was 1 or more, another meta-GGA found no magnetic order in half, and typically differed by a factor of two in the rest."}, "notes": ["The remaining notes are on the crystal's structure and ground state.", "r²SCAN can give a metal moments that are too large, or that the real one lacks, and can choose the wrong order."], "values": {"log_moment_slope_with_log_volume": 0.59, "hydrostatic_bulk_modulus_GPa": 94.3}, "structure": {"cell": {"a": 5.502, "c": 8.575}, "sites": [["Mn", "1a", 0, 0, 0], ["Zn", "1b", 0, 0, 0.5], ["Zn", "2h", "1/3", "2/3", 0.2492], ["Zn", "3j", 0.5015, 0.4985, 0], ["Zn", "3k", 0.5, 0.5, 0.5], ["Zn", "6n", 0.8347, 0.1653, 0.2497]], "relaxed_in": "r²SCAN", "starting_structure": "a calculated one from the Alexandria database"}, "ground_state": {"method": "r²SCAN", "program": "dft", "energy_above_hull_meV_per_atom": 7, "magnetic_order": "ferromagnetic"}, "notes_on_the_results": {"notes": ["With 2% less and more volume (steps of 0.02 in ln V), and the shape and atoms relaxed, in the same magnetic order, the pressure changes by +1.98 and −1.79 GPa, which is a bulk modulus of 94.3 GPa. Each 1% of volume changes a by 0.36% and c by 0.29%.", "The integral of the spin density's size, which is 0.28 μB per atom, changes by −1.19% when squeezed and by +1.16% when stretched, so d ln m/d ln V is 0.59. The net moment changes by −0.022 and +0.019 μB per formula unit."]}, "run_times": {"this_property": ["r²SCAN relaxation in a fixed cell, 7 runs (16 atoms, 486 k-points, spin-polarised): from 30 s (2 steps) to 68 s (3 steps) on 16 vCPUs (AMD EPYC), summing to 4.8 min."]}}